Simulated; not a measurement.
{"material": "Fm-3m BaF₂(111) on Fm-3m ZrN(100)", "what": "A dielectric film's permittivity, and the inverse capacitance of its ideal interface, calculated in r²SCAN+rVV10", "check_against_measurements": "The interface capacitance from this method failed its check against measurements, so it is only an ideal, abrupt interface's and shouldn't be taken for a real device's. On six measured capacitors it did worse than guessing, being about 60 m²/F too low for two of amorphous Al₂O₃, for which sapphire stood in, and from 7 too low to 9 too high for the others. The permittivities were far better than guessing, but also missed the bars that were set beforehand: the static one through a few crystals with soft modes, and the electronic one narrowly.", "cell": {"method": "Both lattices are from r²SCAN+rVV10 in VASP, and the electrode is strained to fit the film. This is the pair's smallest fit, whose faces needn't be those that would grow. The learned potential PET-MAD, with D3's dispersion, relaxed 32 placings and chose the endings and how the two lie. r²SCAN+rVV10 in our DFT code then relaxed the stack to 0.01 eV/Å, within any symmetry that it nearly had, and with the electrode's last 3 Å held where that potential left it. The DFT runs have no spin. It wasn't searched for unstable modes, and nothing tests whether the two would react.", "film": {"bulk_lattice_lengths_A": [6.155, 6.155, 6.155], "atoms": 54, "thickness_between_outer_atoms_A": 19.9, "plane_at_the_interface_before_relaxing": "3 F"}, "electrode": {"bulk_lattice_lengths_A": [4.58, 4.58, 4.58], "atoms": 50, "thickness_between_outer_atoms_A": 9.5, "plane_at_the_interface_before_relaxing": "5 Zr and 5 N", "strain_in_the_plane": "−1.2% and −5.0%"}, "shortest_distance_across": "2.17 Å, from the electrode's Zr to the film's F"}, "definitions": "The permittivity is along the film's normal. For a film of thickness t, 1/C per area is t/(ε ε₀) plus this one interface's inverse capacitance, and a capacitor's other interface adds its own. t counts from where the film would begin if all its atoms had the density of its middle, and each Å by which that plane is moved into the film adds 11.29/ε m²/F. A negative value only means that the film acts thinner than t. The added oxide thickness is the same quantity in Å of SiO₂. The electrode's imperfect screening is included. A small part of that, the Fermi level's rise within its bands, was worked out from its levels outside the program. Here t counts from 1.46 Å above the electrode's highest atom. Our DFT code's own output counts t from the input's dielectric_boundary, midway between the two sides, and lacks that small part, so it prints another value.", "with_relaxed_ions": {"method": "r²SCAN+rVV10, on 6×3 k-points with 0.15 eV of Gaussian smearing. A charged sheet over the film draws in 3×10¹² holes per cm², and the values come from a straight line through the potential's change in the film. The ions relax in its field, at 0 K, with the film free along its normal and in shear but clamped in its plane. Constant forces cancel those that the first relaxation left. Electrons were tried first, with frozen ions, and gave no value.", "program": "Our DFT code (PAW, 500 eV)", "known_error": "The permittivity was a median of 4% from measurements at room temperature, on 39 crystals, but four of the five measured above 30 came out 18 to 110% too high. The inverse capacitance failed its check, and in trials on about 40 stacks a thicker film, a tighter relaxation or an electrode's finer k-mesh moved it by up to 0.8 m²/F, but for one that then fell into another structure.", "warnings": ["Some of these results are doubtful; see the notes after them."], "errors_from_the_lines_bend_and_any_leak_alone": {"permittivity": 0.2, "inverse_capacitance_m2_per_F": 0.5}, "static_permittivity": 7.49, "inverse_interface_capacitance_m2_per_F": -7.2, "added_oxide_thickness_A": -2.5, "notes_on_the_results": {"warnings": ["The gate stack's results may be inaccurate because the permittivity varies by 3.3% near the middle of the film. Use a thicker film of one material."]}}, "with_frozen_ions": {"method": "r²SCAN+rVV10, on 6×3 k-points with 0.15 eV of Gaussian smearing. A charged sheet over the film draws in 3×10¹² holes per cm², and the values come from a straight line through the potential's change in the film. The ions are frozen. Electrons were tried first, with frozen ions, and gave no value.", "program": "Our DFT code (PAW, 500 eV)", "known_error": "The permittivity was 5% too high on average, against 36 measured crystals. This inverse capacitance wasn't compared with measurements. A k-mesh twice as fine moved it by up to 0.3 m²/F on ten electrodes. VASP repeated it within 0.5 on five of the six stacks that had a value in both codes.", "warnings": ["Some of these results are doubtful; see the notes after them."], "errors_from_the_lines_bend_and_any_leak_alone": {"permittivity": 0.03, "inverse_capacitance_m2_per_F": 0.6}, "electronic_permittivity": 2.31, "inverse_interface_capacitance_m2_per_F": -7.0, "added_oxide_thickness_A": -2.4, "notes_on_the_results": {"warnings": ["The gate stack's results may be inaccurate because the permittivity varies by 1.1% near the middle of the film. Use a thicker film of one material."]}}, "bulk_crystal": {"method": "The dielectric response of the film's bulk crystal in r²SCAN+rVV10, along the film's normal, at 0 K and in a fixed cell", "program": "our DFT code", "known_error": "Against measurements, the electronic value was 5% too high on average (41 crystals). The static one was a median of 5% off (43), but up to 60% too high where a mode is soft, and over three times too high in rutile.", "pressure_at_this_lattice_GPa": 0.2, "static_permittivity": 7.33, "electronic_permittivity": 2.3}, "structure": {"about": "As relaxed above. The first 54 atoms are the film's.", "cell_in_the_plane_A": [[4.352, 0.0], [-2.176, 11.308]], "symbols": "F Ba F F Ba F F Ba F F Ba F F Ba F F Ba F F Ba F F Ba F F Ba F F Ba F F Ba F F Ba F F Ba F F Ba F F Ba F F Ba F F Ba F F Ba F Zr N Zr N Zr N Zr N Zr N Zr N Zr N Zr N Zr N Zr N Zr N Zr N Zr N Zr N Zr N Zr N Zr N Zr N Zr N Zr N Zr N Zr N Zr N Zr N Zr N", "positions_A": "-2.17 11.36 37.37; 2.18 1.31 36.57; 0.00 2.56 35.66; 2.18 1.31 33.94; 0.00 2.56 33.02; 0.00 0.05 32.12; 0.00 2.56 30.35; 0.00 0.05 29.45; 2.18 1.30 28.55; 0.00 0.06 26.77; 2.18 1.30 25.87; 0.00 2.56 24.99; 2.18 1.28 23.18; 0.00 2.58 22.32; 2.18 11.37 21.28; 0.00 2.60 19.68; 0.00 0.26 18.67; 2.18 1.55 17.75; 2.18 3.82 37.37; 0.00 5.08 36.56; 2.18 6.33 35.65; 0.00 5.08 33.93; 2.18 6.34 33.02; 2.18 3.82 32.13; 2.18 6.34 30.34; 2.18 3.81 29.46; 0.00 5.08 28.58; 2.18 3.80 26.80; 0.00 5.07 25.94; 2.18 6.34 25.09; 0.00 5.07 23.28; 2.18 6.34 22.44; 2.18 3.82 21.46; 2.18 6.33 19.94; 2.18 3.94 18.75; 0.00 4.70 17.67; 0.00 7.59 37.37; 2.18 8.85 36.56; 0.00 10.10 35.66; 2.18 8.85 33.93; 0.00 10.10 33.02; 0.00 7.59 32.12; 0.00 10.11 30.34; 0.00 7.60 29.45; 2.18 8.86 28.55; 0.00 7.61 26.78; 2.18 8.87 25.88; 0.00 10.10 24.93; 2.18 8.89 23.19; 0.00 10.09 22.22; 0.00 7.59 21.41; 0.00 10.06 19.45; 0.00 7.34 18.72; 2.18 6.60 17.51; 2.18 1.97 6.24; 0.00 1.97 6.00; 0.00 1.97 8.45; 0.00 4.23 8.42; 2.18 1.98 10.73; 0.00 1.98 10.79; 0.00 1.99 13.13; 2.18 1.99 13.06; 2.18 1.92 15.40; 0.00 1.95 15.54; 2.18 6.50 6.24; 0.00 6.50 6.00; 0.00 6.49 8.45; 0.00 8.76 8.42; 2.18 6.48 10.73; 0.00 6.49 10.76; 0.00 6.48 13.08; 2.18 6.48 13.03; 2.18 6.53 15.35; 0.00 6.53 15.43; 0.00 4.23 6.24; 2.18 4.23 6.00; 2.18 4.23 8.45; 2.18 6.49 8.42; 0.00 4.23 10.73; 2.18 4.23 10.80; 2.18 4.23 13.14; 0.00 4.23 13.07; 0.00 4.26 15.41; 2.18 4.23 15.54; 2.18 11.02 6.24; 0.00 11.02 6.00; 0.00 11.02 8.45; 2.18 1.97 8.42; 2.18 11.03 10.72; 0.00 11.02 10.75; 0.00 11.04 13.05; 2.18 11.02 12.99; 2.18 10.99 15.20; 0.00 11.01 15.44; 0.00 8.76 6.24; 2.18 8.76 6.00; 2.18 8.76 8.45; 2.18 11.02 8.42; 0.00 8.75 10.71; 2.18 8.76 10.74; 2.18 8.74 13.04; 0.00 8.75 13.00; 0.00 8.79 15.22; 2.18 8.77 15.42"}, "notes_on_the_results": {"warnings": ["At the interface, 1 F of the film's atoms lost at least half of their bonds within it."]}, "run_times": ["structure search with the learned potential PET-MAD and D3 (104 atoms): 113 s on 16 vCPUs (AMD EPYC).", "r²SCAN+rVV10 relaxation of the stack in our DFT code (104 atoms): 465 s on 16 vCPUs (AMD EPYC).", "r²SCAN+rVV10 gating of the stack with frozen ions in our DFT code, 2 runs (104 atoms): 722 s each on 16 vCPUs (AMD EPYC).", "r²SCAN+rVV10 gating of the stack with relaxed ions in our DFT code (104 atoms): 1,371 s on 32 vCPUs (AMD EPYC).", "r²SCAN+rVV10 dielectric response of the bulk crystal in our DFT code (3 atoms): 16 s on 16 vCPUs (AMD EPYC)."]}